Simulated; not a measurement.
{"material": "amorphous SiO₂/largely crystalline HfO₂ with an oxide layer of 50% Nb and 50% W", "family": "dipole layers between amorphous silica and largely crystalline hafnia", "design": {"dopant": "W", "codopant": "Nb", "share": 50}, "added_cations_1e14_per_cm2": {"Nb": 3.63, "W": 3.63}, "method": "Learned potentials made this structure. NEP89 quenched the two films, and PET-MAD relaxed them, and then, with every mass set to 25 u, melted the middle of the stack at 5000 K, held it at 3200 K for 4.5 ps, cooled it to 1400 K in 9 ps and then to 100 K, and relaxed it. r²SCAN at 500 eV (PAW, Γ point, dipole correction) then relaxed it for up to 12 steps, towards 0.12 eV/Å. Atoms tagged 0 stayed where the potentials put them, and those tagged 2 moved as one body. The undoped stacks' and crystalline oxides' values were calculated beforehand in the DFT code, with the same PAW files. A threshold shift is the vacuum step of a blank, which is the same stack with a layer of HfO₂, less this stack's.", "check_against_measurements": "This method missed its check: for six elements, differences between mean shifts were 0.32 V off, where 0.25 was allowed and predicting no change gives 0.44. That supports a large change's direction, and not its size. The other quantities are unchecked. No measured shift was compared for Nb. No measured shift was compared for W.", "limits": "There is no silicon channel, gate metal or fixed charge, and the layer was put at the interface by hand. The potentials have no explicit long-range electrostatics. PET-MAD's energies favour large dipoles more than r²SCAN's do, so it probably exaggerates differences between layers. The slab's free faces can set its gap. The melt's height is fixed by an assumed volume for each oxide, which the added thickness mostly repeats.", "note": "This is one small glass. Its step scatters from glass to glass by 0.6 to 1.2 V, depending on the layer, so only the mean of many is a prediction. A state's shares are as the DFT code divides it among the atoms, and another division would give other shares.", "zero_of_the_shifts": "The blank only adds HfO₂ to HfO₂, which should shift nothing, yet its vacuum step lies 0.26 ± 0.05 V from that of the stack with no layer, for an unknown cause. So the zero of these shifts is unsure by about that much, and those from the blank were mostly more negative than the measured ones. This layer's mean shift is negative from the blank and positive from the stack with no layer, so the calculation doesn't show which way it moves a threshold.", "threshold_shift_of_all_cells_V": {"mean": -0.251, "standard_error": 0.067, "cells": 125, "mean_from_the_stack_with_no_layer": 0.015}, "r2SCAN": {"vacuum_step_hafnia_less_silica_eV": -1.806, "slab_gap_eV": 3.133, "highest_filled_state_shares": {"O": 0.95, "Si": 0.0, "Hf": 0.04, "W": 0.0, "Nb": 0.01}, "lowest_empty_state_shares": {"O": 0.34, "Si": 0.0, "Hf": 0.02, "W": 0.31, "Nb": 0.34}, "threshold_shift_V": -0.018, "largest_force_left_eV_per_angstrom": 0.105, "dopants": {"Nb": {"effective_coordination_number": 4.85, "oxygen_bond_angstrom": 1.922, "share_of_its_oxygens_on_Si": 0.05, "share_of_its_oxygens_on_Hf": 0.5}, "W": {"effective_coordination_number": 4.51, "oxygen_bond_angstrom": 1.837, "share_of_its_oxygens_on_Si": 0.16, "share_of_its_oxygens_on_Hf": 0.26}}, "Si_O_Si_bridges": 46, "oxygens_on_one_Si": 4, "O_O_bonds": 0}, "structure_from_the_learned_potentials": {"cell_angstrom": [10.5, 10.5, 30.0], "elements": "O Si O O O O O O Si Si O O O Si O O O Si O O Si O O O Si Si O Si Si Si Si O O O O O O Si Si O Si O Si O O O O O Si Si O O O Si O O O Si O O Si O Si O O Si Si O O O O O Hf O O O Hf O O O O O O O O O Hf O Hf O O O O O O O Hf O O O O O Hf O Hf O O O Hf O Hf Hf Hf O O O Hf O Hf Hf O O O Hf Hf O Hf O Hf O O Hf O O O Hf O Hf Hf Hf O Hf O O W O O O Nb O O Nb O O W O O Nb O W O O O O O Nb O O O O O O O W", "tags": "110000110001111101010001101100011000100010010101110001001001010101101000212111222211222212122122111221111212222212121111211221222122111112122111111111111111111111111111111111", "positions_angstrom": [[10.257, 4.334, 11.833], [0.728, 1.227, 9.17], [7.84, 9.416, 5.575], [8.157, 5.403, 7.365], [1.144, 0.239, 5.822], [3.814, 4.537, 5.563], [5.947, 8.806, 10.28], [6.506, 0.933, 9.715], [5.002, 1.686, 6.098], [2.759, 5.348, 6.525], [5.724, 2.92, 5.352], [3.796, 1.556, 11.577], [4.108, 10.38, 9.512], [3.76, 8.761, 13.133], [7.479, 4.687, 11.473], [6.065, 6.743, 12.043], [7.448, 3.324, 8.873], [9.029, 5.19, 11.223], [1.737, 1.59, 7.944], [5.653, 7.291, 16.285], [8.158, 5.497, 5.737], [0.932, 2.723, 5.624], [3.029, 6.828, 5.944], [9.259, 5.14, 9.628], [9.308, 8.278, 11.621], [9.995, 9.21, 8.628], [9.8, 8.633, 10.117], [0.779, 3.156, 11.39], [6.322, 9.556, 6.141], [4.019, 7.942, 6.559], [8.679, 4.283, 8.415], [5.435, 5.674, 9.851], [9.238, 6.676, 11.778], [1.177, 5.092, 6.424], [6.14, 9.698, 7.759], [0.122, 8.522, 5.579], [8.048, 8.731, 14.805], [4.744, 5.787, 8.421], [5.435, 4.437, 5.806], [9.903, 0.354, 8.677], [5.953, 5.285, 11.354], [5.652, 0.36, 5.481], [0.051, 3.935, 6.202], [4.852, 4.237, 11.986], [9.838, 3.474, 7.597], [4.852, 3.063, 9.79], [8.956, 8.503, 7.615], [1.671, 0.439, 10.247], [3.178, 0.242, 10.801], [6.115, 2.366, 9.017], [4.578, 7.365, 7.996], [5.369, 8.294, 5.728], [9.338, 4.465, 5.248], [6.307, 8.324, 11.784], [8.583, 6.984, 5.337], [2.973, 9.179, 6.469], [0.24, 2.542, 9.981], [1.333, 9.26, 6.426], [5.412, 1.902, 7.643], [2.357, 3.609, 11.18], [9.041, 8.372, 5.993], [5.377, 8.979, 12.96], [1.845, 1.586, 6.324], [0.734, 7.874, 14.942], [5.596, 4.886, 7.368], [3.938, 3.131, 11.16], [5.697, 10.063, 9.284], [3.397, 1.702, 5.915], [3.095, 9.567, 11.906], [3.217, 5.222, 8.108], [0.969, 8.95, 7.982], [6.674, 5.241, 5.108], [6.64, 7.84, 24.466], [7.112, 4.264, 19.276], [0.096, 6.102, 24.84], [2.93, 2.554, 17.513], [4.55, 6.358, 17.802], [9.484, 6.158, 21.255], [2.538, 9.598, 24.887], [5.342, 9.589, 24.836], [2.856, 4.342, 23.063], [0.137, 4.353, 22.876], [2.898, 10.403, 17.383], [9.565, 2.436, 21.17], [2.538, 6.092, 24.881], [8.112, 0.843, 23.075], [6.638, 0.841, 24.463], [7.784, 9.594, 24.892], [0.351, 0.744, 20.826], [0.143, 0.844, 22.879], [3.983, 7.896, 19.168], [0.088, 2.605, 24.83], [2.862, 0.843, 23.072], [1.397, 6.202, 20.43], [5.393, 7.834, 22.878], [8.115, 7.847, 23.082], [2.99, 9.657, 19.554], [1.625, 3.31, 20.588], [4.328, 0.842, 19.297], [5.386, 4.339, 22.87], [2.532, 2.597, 24.882], [4.144, 4.819, 16.497], [5.733, 0.785, 20.768], [4.292, 9.565, 21.21], [3.209, 2.72, 19.516], [0.145, 7.859, 22.887], [4.268, 4.478, 19.188], [8.109, 4.349, 23.07], [3.976, 6.092, 23.353], [7.779, 2.594, 24.881], [9.227, 6.097, 23.366], [1.388, 4.346, 24.459], [0.325, 7.986, 20.609], [5.391, 0.836, 22.875], [1.6, 9.56, 21.165], [5.341, 6.085, 24.832], [5.427, 7.661, 20.715], [1.163, 0.173, 14.425], [8.267, 9.649, 19.336], [8.123, 6.02, 19.499], [5.337, 2.592, 24.828], [9.186, 7.8, 19.301], [9.713, 4.45, 19.399], [1.394, 7.847, 24.47], [1.389, 0.846, 24.464], [4.319, 6.06, 21.297], [3.978, 9.593, 23.358], [7.784, 6.09, 24.89], [9.222, 2.598, 23.356], [9.246, 0.793, 14.356], [0.094, 9.605, 24.85], [3.973, 2.593, 23.352], [1.787, 3.048, 14.431], [0.498, 2.044, 12.548], [3.0, 7.277, 16.713], [8.224, 2.619, 19.608], [6.746, 9.328, 20.607], [6.634, 4.342, 24.458], [0.839, 0.163, 17.609], [9.231, 9.598, 23.37], [2.863, 7.845, 23.074], [5.63, 4.421, 20.779], [6.881, 6.107, 21.107], [3.33, 9.053, 14.675], [2.404, 7.317, 15.0], [3.202, 7.214, 13.198], [9.631, 3.53, 15.015], [2.232, 5.514, 14.918], [9.815, 9.478, 14.61], [9.787, 0.604, 19.032], [5.594, 2.123, 17.441], [6.567, 8.839, 16.01], [7.417, 9.143, 17.56], [1.142, 8.922, 18.859], [9.74, 3.965, 16.736], [7.818, 8.818, 11.951], [6.744, 2.592, 21.071], [0.408, 4.708, 20.825], [0.51, 1.764, 16.362], [4.321, 1.197, 16.768], [10.207, 8.936, 12.776], [8.791, 2.721, 17.601], [4.276, 2.596, 21.221], [7.215, 0.906, 19.315], [10.122, 9.612, 16.468], [2.687, 3.82, 15.97], [3.913, 2.15, 15.323], [1.054, 4.331, 17.008], [9.496, 9.658, 21.153], [8.85, 5.442, 17.105], [5.371, 10.315, 16.016], [1.79, 1.034, 19.445], [6.261, 6.811, 18.859], [0.42, 1.771, 14.424]]}, "structure_after_r2SCAN": {"cell_angstrom": [10.5, 10.5, 30.0], "elements": "O Si O O O O O O Si Si O O O Si O O O Si O O Si O O O Si Si O Si Si Si Si O O O O O O Si Si O Si O Si O O O O O Si Si O O O Si O O O Si O O Si O Si O O Si Si O O O O O Hf O O O Hf O O O O O O O O O Hf O Hf O O O O O O O Hf O O O O O Hf O Hf O O O Hf O Hf Hf Hf O O O Hf O Hf Hf O O O Hf Hf O Hf O Hf O O Hf O O O Hf O Hf Hf Hf O Hf O O W O O O Nb O O Nb O O W O O Nb O W O O O O O Nb O O O O O O O W", "tags": "110000110001111101010001101100011000100010010101110001001001010101101000212111222211222212122122111221111212222212121111211221222122111112122111111111111111111111111111111111", "positions_angstrom": [[10.286, 4.301, 11.821], [0.75, 1.204, 9.174], [7.84, 9.416, 5.575], [8.157, 5.403, 7.365], [1.144, 0.239, 5.822], [3.814, 4.537, 5.563], [6.164, 8.818, 10.226], [6.544, 0.955, 9.708], [5.002, 1.686, 6.098], [2.759, 5.348, 6.525], [5.724, 2.92, 5.352], [3.797, 1.625, 11.556], [4.18, 10.345, 9.574], [3.998, 8.848, 13.101], [7.526, 4.717, 11.471], [6.181, 6.8, 12.008], [7.448, 3.324, 8.873], [9.081, 5.194, 11.218], [1.737, 1.59, 7.944], [6.232, 7.329, 16.22], [8.158, 5.497, 5.737], [0.932, 2.723, 5.624], [3.029, 6.828, 5.944], [9.284, 5.135, 9.62], [9.475, 8.265, 11.645], [9.995, 9.21, 8.628], [9.873, 8.625, 10.117], [0.866, 3.202, 11.337], [6.322, 9.556, 6.141], [4.019, 7.942, 6.559], [8.679, 4.283, 8.415], [5.454, 5.696, 9.847], [9.361, 6.664, 11.781], [1.177, 5.092, 6.424], [6.14, 9.698, 7.759], [0.122, 8.522, 5.579], [8.598, 8.742, 14.828], [4.744, 5.787, 8.421], [5.435, 4.437, 5.806], [9.903, 0.354, 8.677], [6.008, 5.334, 11.342], [5.652, 0.36, 5.481], [0.051, 3.935, 6.202], [4.904, 4.28, 11.975], [9.838, 3.474, 7.597], [4.881, 3.094, 9.771], [8.956, 8.503, 7.615], [1.715, 0.414, 10.232], [3.221, 0.273, 10.817], [6.126, 2.372, 9.005], [4.578, 7.365, 7.996], [5.369, 8.294, 5.728], [9.338, 4.465, 5.248], [6.492, 8.369, 11.741], [8.583, 6.984, 5.337], [2.973, 9.179, 6.469], [0.283, 2.527, 9.982], [1.333, 9.26, 6.426], [5.412, 1.902, 7.643], [2.413, 3.713, 11.082], [9.041, 8.372, 5.993], [5.578, 9.126, 12.848], [1.845, 1.586, 6.324], [1.174, 7.801, 14.952], [5.596, 4.886, 7.368], [3.977, 3.194, 11.131], [5.764, 10.072, 9.289], [3.397, 1.702, 5.915], [3.179, 9.645, 11.973], [3.217, 5.222, 8.108], [0.969, 8.95, 7.982], [6.674, 5.241, 5.108], [7.439, 7.954, 24.367], [7.86, 4.362, 19.193], [0.895, 6.215, 24.741], [3.664, 2.609, 17.379], [5.196, 6.403, 17.748], [10.263, 6.282, 21.158], [3.337, 9.711, 24.788], [6.142, 9.703, 24.737], [3.656, 4.456, 22.964], [0.936, 4.467, 22.777], [3.626, 10.491, 17.296], [10.364, 2.551, 21.079], [3.338, 6.206, 24.782], [8.912, 0.957, 22.976], [7.438, 0.954, 24.364], [8.584, 9.708, 24.794], [1.108, 0.83, 20.731], [0.943, 0.958, 22.78], [4.729, 8.016, 19.052], [0.888, 2.719, 24.731], [3.662, 0.956, 22.973], [2.156, 6.314, 20.304], [6.193, 7.948, 22.779], [8.914, 7.961, 22.983], [3.75, 9.77, 19.458], [2.406, 3.461, 20.435], [5.089, 0.948, 19.216], [6.185, 4.453, 22.771], [3.332, 2.71, 24.783], [4.773, 4.88, 16.381], [6.498, 0.888, 20.67], [5.062, 9.674, 21.108], [3.971, 2.792, 19.392], [0.944, 7.972, 22.788], [5.015, 4.556, 19.062], [8.908, 4.462, 22.971], [4.776, 6.205, 23.254], [8.579, 2.708, 24.782], [10.026, 6.211, 23.267], [2.188, 4.46, 24.36], [1.071, 8.084, 20.502], [6.191, 0.95, 22.776], [2.363, 9.656, 21.064], [6.141, 6.199, 24.733], [6.187, 7.774, 20.606], [1.664, 0.155, 14.271], [9.001, 9.752, 19.216], [8.862, 6.123, 19.397], [6.137, 2.706, 24.73], [9.908, 7.903, 19.193], [10.447, 4.559, 19.314], [2.194, 7.961, 24.371], [2.189, 0.96, 24.365], [5.086, 6.169, 21.185], [4.778, 9.707, 23.259], [8.584, 6.204, 24.792], [10.022, 2.711, 23.257], [9.778, 0.797, 14.455], [0.894, 9.719, 24.752], [4.772, 2.707, 23.253], [2.387, 2.976, 14.31], [0.777, 2.1, 12.529], [3.528, 7.218, 16.676], [8.982, 2.736, 19.552], [7.51, 9.429, 20.509], [7.434, 4.455, 24.359], [1.534, 0.2, 17.525], [10.03, 9.711, 23.271], [3.662, 7.959, 22.976], [6.383, 4.534, 20.671], [7.657, 6.23, 21.014], [3.68, 9.061, 14.69], [2.869, 7.299, 14.991], [3.538, 7.274, 13.149], [10.269, 3.561, 14.932], [2.81, 5.478, 14.79], [10.369, 9.5, 14.607], [10.544, 0.678, 18.946], [6.33, 2.101, 17.246], [7.136, 8.889, 15.986], [7.939, 9.246, 17.556], [1.893, 9.0, 18.773], [10.43, 4.028, 16.643], [8.002, 8.826, 12.002], [7.511, 2.708, 21.0], [1.172, 4.821, 20.72], [1.155, 1.78, 16.292], [4.994, 1.276, 16.575], [10.461, 8.901, 12.748], [9.508, 2.796, 17.548], [5.034, 2.717, 21.11], [7.984, 1.024, 19.254], [10.722, 9.656, 16.478], [3.363, 3.863, 15.813], [4.611, 2.278, 15.143], [1.746, 4.328, 16.923], [10.256, 9.755, 21.057], [9.567, 5.517, 16.998], [5.951, 10.348, 15.786], [2.54, 1.136, 19.353], [6.943, 6.835, 18.775], [0.968, 1.797, 14.371]]}, "run_times": ["melt and quench of 2 cells with the learned potential PET-MAD, 64 runs (174 atoms): 2,181 to 5,642 s each on 4 vCPUs (AMD EPYC, Intel Xeon).", "r²SCAN relaxation, 128 runs (174 atoms): 111 to 949 s each on 16 vCPUs (AMD EPYC, Intel Xeon).", "HSE06 single point, 4 runs (174 atoms): 442 to 530 s each on 16 vCPUs (AMD EPYC)."]}